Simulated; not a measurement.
{"formula": "Sc10Ge6C", "space_group": "P-31m", "property": "surface energy and work function", "of": {"face": "(0 0 0 1)", "termination": "half a plane of Sc, with 3 Ge at 1.49 Å beneath it as cut"}, "method": {"name": "r²SCAN on a slab", "program": "dft", "known_error": "In our r²SCAN tests, work functions were 0.2 eV too low on average and up to 0.7 (37 faces of 16 crystals), and five elements' mean surface energies within 21% of measurement; compounds' are untested."}, "notes": ["The surface stress is rough: in our test on one face of a metal, it went from 0.8 to 1.9 N/m with the mesh and the thickness.", "The cut leaves half of one plane on each side, and a face that ends in a whole plane can have very different values.", "The cut breaks 22.0 Sc–Ge (2.85 to 3.38 Å) and 14.6 Sc–Sc (2.96 to 3.52 Å) bonds per nm², for the two new faces together.", "The slab is bare and stoichiometric. A learned potential (PET-OMat) chose its cut and starting positions, from which r²SCAN relaxed it. A reconstruction may have been missed, and no other thickness was tried."], "values": {"surface_energy_J_per_m2": 1.16, "work_function_eV": 2.8, "tensile_surface_stress_averaged_over_directions_N_per_m": 0.3, "outer_atoms_move_out_from_slab_middle_A": {"Sc": -0.14}}, "structure": {"cell": {"a": 7.945, "c": 5.927}, "sites": [["Sc", "2c", "1/3", "2/3", 0], ["Sc", "2d", "1/3", "2/3", 0.5], ["Sc", "6k", 0.232, 0, 0.2276], ["Ge", "6k", 0.3988, 0, 0.7515], ["C", "1a", 0, 0, 0]], "relaxed_in": "r²SCAN", "starting_structure": "a guess, made by putting other elements into another crystal's structure, and relaxing or resizing it with learned potentials", "slab": {"atoms": 34, "thickness_A": 11.9, "surface_cell": {"a": 7.94, "b": 7.94, "gamma": 120.0}}}, "ground_state": {"method": "r²SCAN", "program": "dft", "energy_above_hull_meV_per_atom": 0, "magnetic_order": "none"}, "notes_on_the_results": {"notes": ["Another cut of this face gives 1.33 J/m², as the mean of its two sides."]}, "run_times": {"this_property": ["The learned potential PET-OMat, first guess at the structure, which DFT may not use (17 atoms): 12 s on 4 vCPUs (Intel Xeon).", "The learned potential PET-OMat, screening and relaxations of candidate slabs, 3 runs (at most 112 atoms): from 54 s (1 face) to 2.5 min (13 faces) on 16 vCPUs, summing to 4.9 min.", "r²SCAN relaxation in a fixed cell, 5 runs (cell with vacuum): from 14 s (34 atoms, 25 k-points, 5 steps) to 3.7 min (51 atoms, 20 k-points, 6 steps) on 16 vCPUs, summing to 6.1 min.", "r²SCAN single point, 8 runs: from 17 s (34 atoms, 49 k-points, cell with vacuum) to 1.9 min (51 atoms, 42 k-points, cell with vacuum) on 16 vCPUs, summing to 7.8 min.", "Together these used 5.0 vCPU-hours.", "These runs were for 5 cuts of its faces together."]}}